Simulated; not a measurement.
{"formula": "Ti2Pd2InBi", "space_group": "I-42d", "property": "surface energy and band edges", "of": {"face": "(2 1 1)", "terminations": ["half a plane of TiIn, with Pd at 0.36 Å, TiBi at 0.68 Å and Pd at 1.05 Å beneath it as cut", "half a plane of TiIn, with Pd at 0.36 Å and TiIn at 0.66 Å beneath it as cut"]}, "method": {"name": "r²SCAN on a slab", "program": "dft", "known_error": "In our r²SCAN tests on ten faces, ionisation energies were 0.8 eV too low on average and up to 1.7 (MgO and ZnO), and seven faces' affinities 0.4 eV off on average and up to 1.2; the surface energy is untested."}, "notes": ["The band edges given are the crystal's own.", "The surface stress is rough: in our test on one face of a metal, it went from 0.8 to 1.9 N/m with the mesh and the thickness.", "The cut leaves half of one plane on each side, and a face that ends in a whole plane can have very different values.", "The cut breaks 8.9 Ti–Pd (2.64 to 2.76 Å), 8.4 Ti–In (3.05 to 3.12 Å), 7.3 Ti–Bi (3.12 to 3.21 Å), 5.6 Pd–Bi (2.72 Å) and 3.4 Pd–In (2.69 Å) bonds per nm², for the two new faces together.", "The slab's two sides differ, so its energy and stress are their means, and any pair of numbers is in the order of the terminations.", "The slab is bare and stoichiometric. A learned potential (PET-OMat) chose its cut and starting positions, from which r²SCAN relaxed it, with its middle held. A reconstruction may have been missed.", "The remaining notes are on the crystal's structure and ground state.", "Without spin–orbit coupling, the gap in r²SCAN of a compound of Pb, Bi or Po can be far wider than the real one, as it is in PbTe and Bi₂Te₃."], "caution": "Some of these results are doubtful; see the notes after them.", "values": {"mean_surface_energy_J_per_m2": 1.37, "ionisation_energy_eV": [4.31, 4.37], "electron_affinity_eV": [3.83, 3.89], "work_function_eV": [3.95, 4.01], "mean_tensile_surface_stress_averaged_over_directions_N_per_m": 0.5, "outer_atoms_move_out_from_slab_middle_A": [{"Ti": -2.19, "In": -0.37}, {"Ti": -1.64, "In": -0.37}]}, "structure": {"cell": {"a": 6.236, "c": 12.52}, "sites": [["Ti", "8c", 0, 0, 0.2439], ["Pd", "8d", 0.2456, 0.25, 0.125], ["In", "4a", 0, 0, 0], ["Bi", "4b", 0, 0, 0.5]], "relaxed_in": "r²SCAN", "starting_structure": "a calculated one from the Open Quantum Materials Database", "slab": {"atoms": 144, "thickness_A": 16.3, "surface_cell": {"a": 11.68, "b": 15.31, "gamma": 90.2}}}, "ground_state": {"method": "r²SCAN", "program": "dft", "energy_above_hull_meV_per_atom": 31, "magnetic_order": "none"}, "notes_on_the_results": {"notes": ["Relaxing forms new Ti–Ti bonds of 2.61 Å.", "It moves Ti atoms by up to 2.7 Å, so the values are of a face that has rearranged, and may no longer end as it was cut.", "The slab has next to no gap, because its faces have states of their own or charge passes between them. Moments or a larger reconstruction could open a gap and lower the energy.", "HSE06 wasn't run on this slab, and so gives no band edges, but it gives the crystal a gap of 0.65 eV.", "The values leave out spin–orbit coupling, which takes the crystal's gap from 0.48 to 0.46 eV, and can move both band edges.", "Another cut of this face gives 1.34 J/m², as the mean of its two sides."]}, "run_times": {"this_property": ["The learned potential PET-OMat, first guess at the structure, which DFT may not use (12 atoms): 12 s on 4 vCPUs (AMD EPYC).", "The learned potential PET-OMat, screening and relaxations of candidate slabs, 3 runs (at most 128 atoms): from 53 s (1 face) to 4.1 min (13 faces) on 16 vCPUs, summing to 6.4 min.", "r²SCAN single point, 22 runs: from 25 s (48 atoms, 6 k-points, cell with vacuum) to 11 min (72 atoms, 40 k-points, cell with vacuum) on 16 vCPUs (Intel Xeon), summing to 59 min.", "r²SCAN single point, 2 runs (144 atoms, 20 k-points, cell with vacuum): 10 to 13 min each on 32 vCPUs (Intel Xeon).", "r²SCAN single point, 4 runs: from 54 s (24 atoms, 9 k-points, cell with vacuum) to 3.3 min (24 atoms, 105 k-points) on 4 vCPUs (Intel Xeon), summing to 6.8 min.", "r²SCAN relaxation in a fixed cell, 12 runs (cell with vacuum): from 23 s (24 atoms, 12 k-points, 6 steps) to 17 min (96 atoms, 12 k-points, 8 steps) on 16 vCPUs, summing to 49 min.", "r²SCAN relaxation in a fixed cell (144 atoms, 12 k-points, cell with vacuum, 6 steps): 19 min on 32 vCPUs (Intel Xeon).", "HSE06 single point with band energies (12 atoms, 75 k-points, bands at 2 k-points): 50 s on 16 vCPUs (Intel Xeon).", "r²SCAN single point with band energies (12 atoms, 75 k-points, bands at 1 k-point): 21 s on 4 vCPUs (Intel Xeon).", "r²SCAN single point with band energies (144 atoms, 20 k-points, bands at 14 k-points, cell with vacuum): 19 min on 32 vCPUs (Intel Xeon).", "r²SCAN single point with band energies, 3 runs (cell with vacuum): from 58 s (36 atoms, 81 k-points, bands at 16 k-points) to 4.7 min (72 atoms, 15 k-points, bands at 14 k-points) on 16 vCPUs, summing to 7.1 min.", "HSE06 single point, 4 runs (cell with vacuum): from 98 s (24 atoms, 9 k-points) to 8.1 min (48 atoms, 6 k-points) on 16 vCPUs (Intel Xeon), summing to 20 min.", "Together these used 71 vCPU-hours.", "These runs were for 5 cuts of its faces together."]}}